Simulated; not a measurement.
{"material": "amorphous SiO₂/largely crystalline HfO₂ with an oxide layer of 50% Lu and 50% P", "family": "dipole layers between amorphous silica and largely crystalline hafnia", "design": {"dopant": "P", "codopant": "Lu", "share": 50}, "added_cations_1e14_per_cm2": {"Lu": 3.63, "P": 3.63}, "method": "Learned potentials made this structure. NEP89 quenched the two films, and PET-MAD relaxed them, and then, with every mass set to 25 u, melted the middle of the stack at 5000 K, held it at 3200 K for 4.5 ps, cooled it to 1400 K in 9 ps and then to 100 K, and relaxed it. r²SCAN at 500 eV (PAW, Γ point, dipole correction) then relaxed it for up to 12 steps, towards 0.12 eV/Å. Atoms tagged 0 stayed where the potentials put them, and those tagged 2 moved as one body. The undoped stacks' and crystalline oxides' values were calculated beforehand in the DFT code, with the same PAW files. A threshold shift is the vacuum step of a blank, which is the same stack with a layer of HfO₂, less this stack's. In trials with P alone, no chain of bonds joined the silica to the hafnia in 3 of 16 cells. The shift of such a cell is that of two separate faces with the oxide between them, and not of a bonded gate stack.", "check_against_measurements": "This method missed its check: for six elements, differences between mean shifts were 0.32 V off, where 0.25 was allowed and predicting no change gives 0.44. That supports a large change's direction, and not its size. The other quantities are unchecked. No measured shift was compared for Lu. No measured shift was compared for P.", "limits": "There is no silicon channel, gate metal or fixed charge, and the layer was put at the interface by hand. The potentials have no explicit long-range electrostatics. PET-MAD's energies favour large dipoles more than r²SCAN's do, so it probably exaggerates differences between layers. The slab's free faces can set its gap. The melt's height is fixed by an assumed volume for each oxide, which the added thickness mostly repeats.", "note": "This is one small glass. Its step scatters from glass to glass by 0.6 to 1.2 V, depending on the layer, so only the mean of many is a prediction. A state's shares are as the DFT code divides it among the atoms, and another division would give other shares.", "zero_of_the_shifts": "The blank only adds HfO₂ to HfO₂, which should shift nothing, yet its vacuum step lies 0.26 ± 0.05 V from that of the stack with no layer, for an unknown cause. So the zero of these shifts is unsure by about that much, and those from the blank were mostly more negative than the measured ones.", "threshold_shift_of_all_cells_V": {"mean": -0.295, "standard_error": 0.094, "cells": 126, "mean_from_the_stack_with_no_layer": -0.034}, "r2SCAN": {"vacuum_step_hafnia_less_silica_eV": -1.327, "slab_gap_eV": 4.245, "highest_filled_state_shares": {"O": 0.96, "Si": 0.0, "Hf": 0.04, "Lu": 0.0, "P": 0.0}, "lowest_empty_state_shares": {"O": 0.38, "Si": 0.0, "Hf": 0.62, "Lu": 0.0, "P": 0.0}, "threshold_shift_V": -0.354, "largest_force_left_eV_per_angstrom": 0.244, "dopants": {"Lu": {"effective_coordination_number": 4.71, "oxygen_bond_angstrom": 2.185, "share_of_its_oxygens_on_Si": 0.45, "share_of_its_oxygens_on_Hf": 0.35}, "P": {"effective_coordination_number": 3.92, "oxygen_bond_angstrom": 1.537, "share_of_its_oxygens_on_Si": 0.25, "share_of_its_oxygens_on_Hf": 0.44}}, "Si_O_Si_bridges": 40, "oxygens_on_one_Si": 17, "O_O_bonds": 0}, "structure_from_the_learned_potentials": {"cell_angstrom": [10.5, 10.5, 30.0], "elements": "O O Si O O Si O Si Si O O O Si O O O O O O O O O O Si O O O O O Si Si O Si Si O O O O Si O O O O Si Si O Si Si Si O O Si Si O Si O O O Si O O O Si O Si O O Si O O O Si O O Hf O O O Hf O Hf O O O O O O Hf O O Hf O O O O O Hf O Hf O Hf O Hf O Hf Hf O Hf Hf Hf O Hf O O Hf O O Hf O Hf O Hf O O O O O O O O Hf Hf O Hf O O O O Hf O Hf O O O O Lu Lu O Lu O Lu P P O P O O P O O O O O O O O O O", "tags": "101110010000011110111100011001100101111000100010100000101101001000011010121221211211122112111121122211222212222121212122112212211112111222211212111111111111111111111111", "positions_angstrom": [[7.21, 8.434, 11.645], [4.267, 9.809, 8.889], [1.182, 1.533, 13.079], [8.978, 4.345, 13.944], [10.368, 2.468, 13.088], [1.011, 0.326, 6.842], [6.202, 9.382, 6.968], [0.506, 9.58, 11.306], [4.406, 6.244, 7.31], [1.91, 1.123, 5.74], [3.037, 5.492, 7.701], [6.726, 3.792, 5.281], [10.164, 8.204, 6.729], [1.12, 6.454, 10.087], [0.833, 0.537, 11.869], [2.867, 1.883, 17.972], [8.182, 3.264, 11.791], [7.624, 4.59, 7.699], [1.785, 9.238, 10.361], [0.464, 8.574, 12.648], [2.451, 2.484, 12.588], [3.174, 0.991, 10.355], [8.337, 10.475, 7.959], [10.288, 6.881, 9.27], [7.386, 8.302, 9.007], [1.777, 3.99, 9.44], [9.499, 9.479, 10.637], [5.408, 3.419, 7.562], [9.9, 5.67, 8.264], [5.118, 4.221, 19.587], [7.168, 7.819, 13.186], [10.489, 1.35, 7.547], [3.357, 1.663, 6.267], [1.37, 4.966, 10.67], [8.288, 2.269, 6.627], [3.155, 4.348, 16.901], [0.003, 4.524, 11.479], [1.386, 0.949, 14.524], [8.251, 8.374, 10.427], [9.252, 4.658, 5.777], [2.946, 2.609, 7.548], [0.332, 9.541, 6.116], [6.401, 4.996, 18.705], [2.288, 4.052, 7.876], [7.985, 3.82, 6.309], [8.599, 2.178, 9.263], [7.5, 2.523, 10.445], [4.647, 9.438, 7.348], [2.77, 10.244, 9.455], [0.233, 6.815, 6.094], [1.908, 10.267, 8.066], [6.268, 4.406, 8.552], [8.918, 1.454, 7.865], [4.84, 5.424, 5.944], [3.961, 3.941, 15.565], [10.433, 8.205, 8.343], [2.557, 5.01, 11.762], [6.541, 3.782, 9.982], [7.622, 9.087, 7.622], [9.103, 6.99, 10.366], [4.16, 0.255, 6.495], [5.475, 5.844, 8.519], [9.584, 3.692, 12.498], [4.175, 7.852, 7.101], [10.364, 5.351, 6.732], [8.543, 8.26, 6.569], [1.026, 4.237, 6.875], [3.188, 3.936, 12.779], [4.737, 3.577, 12.428], [4.233, 2.712, 5.351], [6.552, 1.361, 10.943], [5.255, 3.833, 5.966], [2.899, 0.621, 20.8], [6.797, 0.763, 24.659], [7.005, 2.256, 20.614], [6.8, 4.263, 24.669], [1.546, 0.761, 24.66], [1.833, 7.526, 18.009], [2.842, 9.504, 24.291], [6.87, 7.919, 18.846], [6.743, 6.238, 20.442], [9.568, 2.511, 22.9], [8.699, 2.919, 19.984], [0.526, 2.776, 18.547], [0.011, 9.113, 19.03], [9.239, 7.763, 24.712], [6.846, 6.01, 22.707], [2.848, 6.186, 20.907], [6.025, 4.214, 21.046], [6.842, 9.513, 22.702], [10.481, 7.037, 19.304], [4.142, 0.443, 13.642], [0.376, 7.749, 21.108], [7.981, 0.444, 19.994], [6.846, 2.52, 22.705], [9.235, 10.08, 13.678], [7.725, 6.087, 17.527], [1.594, 6.007, 22.707], [2.844, 2.507, 24.293], [6.798, 7.764, 24.661], [6.561, 9.53, 20.244], [3.55, 3.684, 19.939], [8.094, 9.51, 24.286], [4.314, 9.506, 22.9], [0.18, 0.761, 23.186], [8.095, 2.509, 24.29], [5.592, 0.711, 21.029], [8.094, 6.01, 24.292], [2.843, 6.005, 24.295], [0.179, 7.76, 23.186], [3.988, 7.757, 24.717], [4.043, 0.997, 19.317], [3.992, 4.255, 24.719], [5.477, 0.258, 15.861], [5.428, 7.757, 23.19], [9.977, 0.672, 17.44], [4.317, 6.008, 22.907], [9.802, 1.379, 19.385], [1.546, 7.757, 24.662], [0.183, 4.26, 23.19], [8.64, 6.183, 19.761], [1.62, 9.59, 20.587], [9.239, 0.758, 24.711], [9.566, 9.511, 22.894], [3.914, 8.525, 16.905], [3.987, 0.752, 24.713], [1.597, 2.517, 22.706], [0.226, 0.627, 20.971], [9.435, 7.213, 17.505], [5.588, 2.619, 19.168], [9.924, 9.172, 17.028], [5.433, 4.26, 23.194], [1.404, 5.489, 19.643], [2.162, 3.801, 18.518], [4.594, 5.843, 19.942], [4.319, 2.51, 22.906], [1.592, 9.508, 22.703], [9.242, 4.258, 24.713], [5.428, 0.758, 23.187], [2.978, 8.021, 20.867], [6.012, 8.869, 16.96], [1.55, 4.26, 24.668], [5.462, 10.1, 18.67], [9.567, 6.01, 22.903], [6.1, 1.843, 14.085], [1.225, 1.493, 16.505], [4.604, 1.439, 11.748], [6.563, 6.34, 13.199], [7.623, 0.331, 14.83], [2.81, 9.713, 18.801], [6.483, 4.337, 13.593], [4.87, 1.16, 14.757], [9.232, 3.614, 15.43], [6.541, 7.058, 16.399], [2.558, 8.794, 17.553], [5.466, 4.391, 15.387], [0.189, 3.426, 15.764], [9.865, 8.697, 13.76], [10.425, 8.452, 15.143], [8.452, 2.322, 15.354], [8.83, 7.584, 13.469], [3.05, 4.449, 14.302], [5.848, 7.849, 21.165], [3.94, 2.233, 15.439], [7.936, 9.618, 16.633], [8.531, 4.642, 16.345], [6.655, 8.956, 14.201], [1.589, 9.662, 16.703]]}, "structure_after_r2SCAN": {"cell_angstrom": [10.5, 10.5, 30.0], "elements": "O O Si O O Si O Si Si O O O Si O O O O O O O O O O Si O O O O O Si Si O Si Si O O O O Si O O O O Si Si O Si Si Si O O Si Si O Si O O O Si O O O Si O Si O O Si O O O Si O O Hf O O O Hf O Hf O O O O O O Hf O O Hf O O O O O Hf O Hf O Hf O Hf O Hf Hf O Hf Hf Hf O Hf O O Hf O O Hf O Hf O Hf O O O O O O O O Hf Hf O Hf O O O O Hf O Hf O O O O Lu Lu O Lu O Lu P P O P O O P O O O O O O O O O O", "tags": "101110010000011110111100011001100101111000100010100000101101001000011010121221211211122112111121122211222212222121212122112212211112111222211212111111111111111111111111", "positions_angstrom": [[7.303, 8.5, 11.693], [4.267, 9.809, 8.889], [1.254, 1.485, 12.958], [9.202, 4.304, 13.889], [10.367, 2.32, 12.924], [1.011, 0.326, 6.842], [6.202, 9.382, 6.968], [0.554, 9.532, 11.206], [4.406, 6.244, 7.31], [1.91, 1.123, 5.74], [3.037, 5.492, 7.701], [6.726, 3.792, 5.281], [10.164, 8.204, 6.729], [1.137, 6.462, 10.056], [0.926, 0.473, 11.759], [3.489, 1.771, 17.871], [8.225, 3.302, 11.753], [7.624, 4.59, 7.699], [1.85, 9.17, 10.299], [0.516, 8.463, 12.474], [2.48, 2.508, 12.492], [3.146, 1.024, 10.273], [8.337, 10.475, 7.959], [10.288, 6.881, 9.27], [7.386, 8.302, 9.007], [1.804, 3.978, 9.436], [9.535, 9.494, 10.557], [5.408, 3.419, 7.562], [9.9, 5.67, 8.264], [5.784, 4.106, 19.445], [7.294, 7.792, 13.19], [10.489, 1.35, 7.547], [3.357, 1.663, 6.267], [1.42, 4.984, 10.64], [8.288, 2.269, 6.627], [3.402, 4.284, 16.791], [0.072, 4.503, 11.438], [1.546, 0.875, 14.372], [8.276, 8.397, 10.413], [9.252, 4.658, 5.777], [2.946, 2.609, 7.548], [0.332, 9.541, 6.116], [7.106, 4.797, 18.572], [2.288, 4.052, 7.876], [7.985, 3.82, 6.309], [8.599, 2.178, 9.263], [7.525, 2.537, 10.431], [4.647, 9.438, 7.348], [2.776, 10.232, 9.432], [0.233, 6.815, 6.094], [1.908, 10.267, 8.066], [6.268, 4.406, 8.552], [8.918, 1.454, 7.865], [4.84, 5.424, 5.944], [4.162, 3.956, 15.423], [10.433, 8.205, 8.343], [2.62, 5.047, 11.714], [6.539, 3.778, 9.982], [7.622, 9.087, 7.622], [9.109, 6.998, 10.37], [4.16, 0.255, 6.495], [5.475, 5.844, 8.519], [9.674, 3.642, 12.433], [4.175, 7.852, 7.101], [10.364, 5.351, 6.732], [8.543, 8.26, 6.569], [1.026, 4.237, 6.875], [3.251, 3.945, 12.699], [4.791, 3.567, 12.324], [4.233, 2.712, 5.351], [6.61, 1.347, 10.909], [5.255, 3.833, 5.966], [3.592, 0.409, 20.561], [7.527, 0.577, 24.474], [7.598, 2.055, 20.418], [7.53, 4.077, 24.484], [2.276, 0.575, 24.475], [2.336, 7.41, 17.706], [3.572, 9.318, 24.106], [7.715, 7.636, 18.856], [7.49, 6.057, 20.347], [10.298, 2.325, 22.715], [9.327, 2.688, 19.882], [1.086, 2.603, 18.382], [0.609, 9.046, 18.848], [9.969, 7.577, 24.527], [7.576, 5.824, 22.522], [3.572, 5.972, 20.703], [6.685, 4.004, 20.892], [7.572, 9.327, 22.517], [11.113, 6.906, 19.121], [4.455, 0.469, 13.522], [0.998, 7.632, 20.917], [8.59, 0.241, 19.726], [7.576, 2.334, 22.52], [9.382, 10.006, 13.578], [8.296, 6.085, 17.469], [2.324, 5.821, 22.522], [3.574, 2.321, 24.108], [7.528, 7.578, 24.476], [7.208, 9.284, 19.95], [4.173, 3.743, 19.863], [8.824, 9.324, 24.101], [5.044, 9.32, 22.715], [0.91, 0.575, 23.001], [8.825, 2.323, 24.105], [6.248, 0.489, 20.794], [8.824, 5.824, 24.108], [3.573, 5.819, 24.11], [0.909, 7.574, 23.002], [4.718, 7.571, 24.533], [4.711, 0.732, 19.06], [4.722, 4.069, 24.534], [5.816, 0.377, 15.724], [6.158, 7.572, 23.005], [10.456, 0.601, 17.246], [5.047, 5.822, 22.722], [10.398, 1.156, 19.249], [2.276, 7.571, 24.478], [0.913, 4.074, 23.005], [9.39, 5.912, 19.606], [2.277, 9.411, 20.379], [9.969, 0.572, 24.526], [10.296, 9.325, 22.709], [4.335, 8.44, 16.494], [4.717, 0.566, 24.528], [2.327, 2.331, 22.521], [0.913, 0.463, 20.807], [10.008, 7.168, 17.364], [6.125, 2.476, 19.001], [10.396, 9.11, 16.87], [6.163, 4.074, 23.009], [2.045, 5.376, 19.482], [2.724, 3.608, 18.484], [5.376, 5.76, 19.79], [5.049, 2.324, 22.721], [2.322, 9.322, 22.519], [9.972, 4.072, 24.528], [6.158, 0.572, 23.003], [3.606, 7.814, 20.595], [6.401, 8.769, 16.408], [2.28, 4.074, 24.483], [6.072, 9.781, 18.364], [10.297, 5.824, 22.718], [6.397, 1.942, 13.961], [1.712, 1.447, 16.358], [4.633, 1.456, 11.612], [6.671, 6.335, 13.109], [8.002, 0.488, 14.826], [3.386, 9.543, 18.52], [6.617, 4.308, 13.407], [5.18, 1.228, 14.609], [9.616, 3.595, 15.348], [7.004, 6.934, 16.32], [3.034, 8.687, 17.257], [5.657, 4.406, 15.221], [0.58, 3.306, 15.49], [10.021, 8.626, 13.666], [10.745, 8.394, 14.96], [8.748, 2.357, 15.402], [8.935, 7.535, 13.492], [3.177, 4.454, 14.22], [6.524, 7.679, 21.009], [4.166, 2.245, 15.258], [8.364, 9.577, 16.426], [9.107, 4.651, 16.309], [6.77, 8.854, 14.314], [2.046, 9.6, 16.473]]}, "run_times": ["melt and quench of 2 cells with the learned potential PET-MAD, 64 runs (168 atoms): 2,691 to 5,800 s each on 4 vCPUs (AMD EPYC, Intel Xeon).", "r²SCAN relaxation, 128 runs (168 atoms): 142 to 1,393 s each on 16 vCPUs (AMD EPYC, Intel Xeon).", "HSE06 single point, 4 runs (168 atoms): 432 to 876 s each on 16 vCPUs (AMD EPYC, Intel Xeon)."]}